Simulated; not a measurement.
{"formula": "BaCaZn17", "space_group": "R3m", "property": "relaxed structure and formation energy", "method": {"name": "r²SCAN", "program": "dft", "known_error": "On alloys and other crystals with few anions or none in our tests, it missed measured formation enthalpies by 0.05 eV per atom and volumes by 1.5% on average. Its competing phases and elements may have used any of our builds. Put on one zero, their energies agreed within 0.13 meV per atom in nine of ten, but about one magnetic run in fifty ended in another state."}, "notes": ["A learned potential took the relaxation's first steps, and DFT finished it. No distortion of lower symmetry was looked for, except any that an order of spins or orbitals brings, so the crystal may be unstable against one.", "The hull is built from a list of measured and predicted phases of these elements, in the same method. Most of those were relaxed by a learned potential and then loosely by DFT, which in a few left the potential's cell as it was.", "The states at the Fermi level are averaged over about 0.1 eV.", "A label such as Zn1 counts that element's sites, in the structure's order.", "The formation energy is relative to bcc Ba, fcc Ca and hcp Zn.", "Our list of phases has no other structure of this formula, so none was compared."], "values": {"formation_energy_eV_per_atom": -0.17, "energy_above_hull_meV_per_atom": 63, "cohesive_energy_eV_per_atom": 1.7, "band_gap_eV": 0.0, "states_at_fermi_level_per_eV_per_atom": 0.33, "unenhanced_sommerfeld_coefficient_mJ_per_K2_per_mol_of_atoms": 0.78, "density_g_per_cm3": 6.77, "volume_Å3_per_atom": 16.65, "magnetic_order": "none", "dimensions_of_bonding": 3, "is_polar": true, "nearest_neighbours_Å": {"Zn–Zn": 2.58, "Ca–Zn": 3.15, "Ba–Zn": 3.26}, "neighbours": {"Ba": "19 Zn at 3.26 to 3.50 Å", "Ca": "19 Zn at 3.15 to 3.50 Å", "Zn1": "13 Zn at 2.60 to 2.94 Å and 1 Ca at 3.15 Å", "Zn2": "13 Zn at 2.60 to 2.91 Å and 1 Ba at 3.26 Å", "Zn3": "9 Zn at 2.61 to 2.84 Å, 1 Ba at 3.31 Å and 2 Ca at 3.37 and 3.50 Å [distorted icosahedron]", "Zn4": "10 Zn at 2.58 to 2.79 Å, 1 Ca at 3.47 Å and 1 Ba at 3.50 Å [icosahedron]", "Zn5": "9 Zn at 2.64 to 2.87 Å, 1 Ca at 3.28 Å and 2 Ba at 3.42 and 3.44 Å [distorted icosahedron]", "Zn6": "10 Zn at 2.58 to 2.94 Å, 1 Ca at 3.24 Å and 1 Ba at 3.27 Å [distorted icosahedron]"}, "lowest_mixture_of_other_formulas": [{"formula": "BaZn13", "space_group": "Fm-3c", "share_of_atoms": 0.645, "formation_energy_eV_per_atom": -0.216, "structure_is_from": "the Materials Project"}, {"formula": "CaZn5", "space_group": "P6/mmm", "share_of_atoms": 0.316, "formation_energy_eV_per_atom": -0.263, "structure_is_from": "the Materials Project"}, {"formula": "BaZn5", "space_group": "Cmcm", "share_of_atoms": 0.04, "formation_energy_eV_per_atom": -0.26, "structure_is_from": "the Materials Project"}], "energy_above_that_mixture_meV_per_atom": 63}, "structure": {"cell": {"a": 9.088, "c": 13.269}, "sites": [["Ba", "3a", 0, 0, 0.001], ["Ca", "3a", 0, 0, 0.322], ["Zn", "3a", 0, 0, 0.5591], ["Zn", "3a", 0, 0, 0.7551], ["Zn", "9b", 0.1682, 0.8318, 0.15], ["Zn", "9b", 0.1666, 0.8334, 0.4927], ["Zn", "9b", 0.1686, 0.8314, 0.8379], ["Zn", "18c", 0.0465, 0.3773, 0.3263]], "relaxed_in": "r²SCAN", "before_relaxation": {"source": "a calculated one from the Alexandria database", "space_group": "R3m", "cell": {"a": 9.241, "c": 13.405}, "sites": [["Ba", "3a", 0, 0, 0], ["Ca", "3a", 0, 0, 0.3214], ["Zn", "3a", 0, 0, 0.5564], ["Zn", "3a", 0, 0, 0.7549], ["Zn", "9b", 0.1675, 0.8325, 0.148], ["Zn", "9b", 0.1675, 0.8325, 0.4933], ["Zn", "9b", 0.1706, 0.8294, 0.84], ["Zn", "18c", 0.0442, 0.3745, 0.3265]]}}, "notes_on_the_results": {"notes": ["No lower state came from starting with parallel spins."]}, "run_times": {"relaxation_and_ground_state": ["The learned potential PET-MAD, first guess at the structure, which DFT may not use (19 atoms): 19 s on 4 vCPUs (AMD EPYC).", "r²SCAN single point, 2 runs (19 atoms): 33 s (32 k-points, spin-polarised) and 39 s (108 k-points, light settings) on 4 vCPUs.", "r²SCAN single point, 3 runs (19 atoms): from 12 s (108 k-points, spin-polarised, light settings) to 22 s (7×7×7 k-mesh) on 16 vCPUs (AMD EPYC), summing to 48 s.", "r²SCAN relaxation (19 atoms, 112 k-points, 5 steps): 19 s on 16 vCPUs (AMD EPYC).", "r²SCAN single point with band energies (19 atoms, 175 k-points, bands at 95 k-points): 33 s on 16 vCPUs (AMD EPYC).", "Together these used 33 vCPU-minutes."]}}